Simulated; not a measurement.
{"formula": "EuNpN3", "space_group": "Imma", "property": "Mössbauer parameters", "of": {"nucleus": "151Eu"}, "method": {"name": "r²SCAN", "program": "dft", "known_error": "In our tests its isomer shifts missed 26 measured ones by 1.3 mm/s on average, of a range of 14."}, "notes": ["The parameters are for atoms at rest. Velocities are for the γ ray of 21.54 keV. The coupling is eQVzz, for the ground level's tabulated quadrupole moment Q of +903 mb (Stone, IAEA, INDC(NDS)-0833, 2021).", "The isomer shift is against EuF₃, from the density at the nucleus by a straight line that is fitted to the measured shifts of 26 sites. It spreads the shifts of Eu(II) about half as widely again as they are measured. For Eu(III) it has held only in oxides and a fluoride. Beside Cl and Br, r²SCAN left that ion partly divalent, and its shift 4 mm/s too low. We haven't compared this nucleus's calculated couplings with measured ones.", "Spin–orbit coupling is left out, which can move the gradients at and beside Eu and Np. In our tests it moved some heavy elements' by next to nothing, and Bi's in Bi₂Se₃ by over half.", "The gradients are those of the magnetic state, whose order, uneven filling of the orbitals or slight distortion can give a site a gradient or an asymmetry that the structure's symmetry forbids.", "In a metal, Eu that is really trivalent or of intermediate valence can come out too nearly divalent, with a shift that is several mm/s too low.", "The remaining notes are on the crystal's structure and ground state.", "r²SCAN can make the volume of a compound of divalent Eu 5% too small. It also binds trivalent Eu too weakly, by about 0.6 eV for each Eu atom beyond its usual error, in our test against measurement.", "A partly filled 5f shell has several states in r²SCAN, and a calculation can end in one that is up to 0.1 eV per atom above the lowest, with another gap and another ranking of the magnetic orders. In our tests, r²SCAN's volumes for metals with moments on uranium, plutonium or americium ran from 6% too small to 15% too large.", "The ground state's moments on neptunium are the spins alone, without the orbital moments that spin–orbit coupling brings. The real moments on neptunium, and their order, may be quite different, and in many such metals they vanish.", "r²SCAN can give a metal moments that are too large, or that the real one lacks, and can choose the wrong order."], "caution": "The crystal's structure or ground state is in some doubt; see the notes after the results.", "values": {"sites": {"Eu": {"isomer_shift_mm_per_s": -4.5, "quadrupole_coupling_mm_per_s": null}}}, "structure": {"cell": {"a": 5.835, "b": 8.314, "c": 5.887}, "sites": [["Eu", "4e", 0, 0.25, 0.4861], ["Np", "4a", 0, 0, 0], ["N", "4e", 0, 0.25, 0.9011], ["N", "8g", 0.25, 0.0555, 0.25]], "relaxed_in": "r²SCAN", "starting_structure": "a calculated one, made by putting other elements into a structure from the Materials Project or the Crystallography Open Database and relaxing it with the learned potential PET-OMat"}, "ground_state": {"method": "r²SCAN", "program": "dft", "energy_above_hull_meV_per_atom": 67, "magnetic_order": "ferromagnetic"}, "notes_on_the_results": {"notes": ["At Eu the calculation gives a quadrupole coupling eQVzz of +6.72 mm/s, from Vzz = +5.34 along b and η = 0.59, with Vzz in 10²¹ V/m².", "No quadrupole coupling is given as a value, since the f shell isn't half full, and this calculation can't be relied on for which of its orbitals are filled.", "No hyperfine field is given, since in our tests at Eu and Gd its contact part was 3 to 8 times the whole measured field.", "The remaining notes are on the crystal's structure and ground state.", "Its Eu has a moment of about 6 μB, which marks it as trivalent, or nearly so. The real trivalent ion has no moment in its ground state, since its orbital moment, which is left out here, cancels its spin. r²SCAN also puts its one empty majority-spin 4f level at or just above the Fermi level, which closes any real gap or makes it far too narrow.", "r²SCAN puts europium's filled 4f states too high, which often closes a gap, and then makes its magnetic order unreliable. In that functional the crystal's electrons nearly fill whole bands, so the real one may well be a semiconductor. DFT can miss strong correlation in the 5f bands of neptunium, so the real states at the Fermi level may be quite different."]}, "run_times": {"this_property": ["r²SCAN single point with electric field gradients, 2 runs (10 atoms, spin-polarised): 2.6 min (11×11×11 k-mesh) and 6.3 min (14×14×14 k-mesh) on 16 vCPUs (Intel Xeon)."]}}